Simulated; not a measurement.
{"formula": "Bi6TaO12", "space_group": "R-3", "property": "relaxed structure and formation energy", "method": {"name": "r²SCAN", "program": "dft", "known_error": "On oxides and halides in our tests, it missed measured formation enthalpies by 0.07 eV per atom and volumes by 1% on average. Its competing phases and elements may have used one too. Put on one zero, their energies agreed within 0.13 meV per atom in nine of ten, but about one magnetic run in fifty ended in another state."}, "notes": ["A learned potential took the relaxation's first steps, and DFT finished it. No distortion of lower symmetry was looked for, except any that an order of spins or orbitals brings, so the crystal may be unstable against one.", "The values with spin–orbit coupling rest on a further run, with no atom moved. All the others leave it out. In our tests on four compounds of Pb, formation energies lay 0.12 eV per atom below measured enthalpies on average without the coupling, and 0.03 below with it.", "The hull is built from a list of measured and predicted phases of these elements, in the same method. Most of those were relaxed by a learned potential and then loosely by DFT, which in a few left the potential's cell as it was.", "In our tests the cohesive energies of 22 transition metals missed by 0.4 eV per atom on average, and a compound carries its elements' errors in proportion.", "Without spin–orbit coupling, which lowers free atoms of Tl, Pb, Bi and Po, the cohesive energy is too high.", "A label such as O1 counts that element's sites, in the structure's order.", "The formation energy is relative to rhombohedral Bi, bcc Ta and O₂ molecules.", "Our list of phases has no other structure of this formula, so none was compared."], "values": {"formation_energy_eV_per_atom": -1.577, "energy_above_hull_meV_per_atom": 48, "cohesive_energy_eV_per_atom": 4.51, "band_gap_eV": 0.0, "states_at_fermi_level_per_eV_per_atom": null, "unenhanced_sommerfeld_coefficient_mJ_per_K2_per_mol_of_atoms": null, "density_g_per_cm3": 9.27, "volume_Å3_per_atom": 15.34, "magnetic_order": "none", "formation_energy_with_spin_orbit_eV_per_atom": -1.429, "band_gap_with_spin_orbit_eV": 0.0, "states_at_fermi_level_with_spin_orbit_per_eV_per_atom": null, "dimensions_of_bonding": 3, "is_polar": false, "nearest_neighbours_Å": {"Ta–O": 1.99, "Bi–O": 2.17}, "neighbours": {"Bi": "7 O (3 at 2.17 to 2.18 and 4 at 2.61 to 2.83 Å) [BiO₃ trigonal pyramid]", "Ta": "6 O at 1.99 Å [TaO₆ octahedron]", "O1": "1 Ta at 1.99 Å and 3 Bi (1 at 2.17, 1 at 2.80 and 1 at 2.83 Å)", "O2": "4 Bi (2 at 2.17 to 2.18 and 2 at 2.61 to 2.66 Å, the nearest two 132° apart)"}, "shortest_distances_of_other_pairs_Å": {"Bi–Bi": 3.84, "Bi–Ta": 3.88}, "lowest_mixture_of_other_formulas": [{"formula": "Bi3TaO7", "space_group": "P-1", "share_of_atoms": 0.579, "formation_energy_eV_per_atom": -1.916, "structure_is_by_analogy": true}, {"formula": "Bi4O7", "space_group": "P-1", "share_of_atoms": 0.289, "formation_energy_eV_per_atom": -1.197, "structure_is_from": "the Materials Project"}, {"formula": "Bi2O3", "space_group": "P2_1/c", "share_of_atoms": 0.132, "formation_energy_eV_per_atom": -1.284, "structure_is_from": "the Materials Project"}], "energy_above_that_mixture_meV_per_atom": 48}, "structure": {"cell": {"a": 10.335, "c": 9.455}, "sites": [["Bi", "18f", 0.0464, 0.2412, 0.6627], ["Ta", "3a", 0, 0, 0], ["O", "18f", 0.0415, 0.1767, 0.8825], ["O", "18f", 0.0389, 0.2018, 0.3845]], "relaxed_in": "r²SCAN", "before_relaxation": {"source": "a calculated one from the Alexandria database", "space_group": "R-3", "cell": {"a": 10.335, "c": 9.554}, "sites": [["Bi", "18f", 0.0453, 0.2472, 0.6588], ["Ta", "3a", 0, 0, 0], ["O", "18f", 0.0385, 0.1788, 0.8842], ["O", "18f", 0.0387, 0.2095, 0.3899]]}}, "notes_on_the_results": {"notes": ["The relaxed crystal is itself among the listed phases, one from Alexandria.", "No lower state came from starting with parallel spins.", "Its Fermi level lies about 0.2 eV below a gap of about 3.3 eV, with 1 hole between them for every 19 atoms.", "No value is given for the states at the Fermi level or the Sommerfeld coefficient, since the states vary too steeply with energy there for an average to describe them."]}, "run_times": {"relaxation_and_ground_state": ["The learned potential PET-MAD, first guess at the structure, which DFT may not use (19 atoms): 13 s on 4 vCPUs (AMD EPYC).", "r²SCAN single point, 2 runs (19 atoms): 9 s (100 k-points, light settings) and 21 s (54 k-points, spin-polarised) on 4 vCPUs (AMD EPYC).", "r²SCAN single point, 2 runs (19 atoms, 100 k-points, spin-polarised, light settings): 7 to 9 s each on 16 vCPUs (AMD EPYC).", "r²SCAN relaxation, 2 runs (19 atoms): 12 s (325 k-points, 2 steps) and 19 s (162 k-points, 9 steps) on 16 vCPUs (AMD EPYC).", "r²SCAN single point with band energies (19 atoms, 160 k-points, bands at 138 k-points): 18 s on 16 vCPUs (AMD EPYC).", "r²SCAN single point with density of states (19 atoms, 81 k-points, 648-point k-mesh for the density of states): 9 s on 16 vCPUs (AMD EPYC).", "r²SCAN+SOC single point with density of states (19 atoms, 81 k-points, 648-point k-mesh for the density of states): 43 s on 16 vCPUs (AMD EPYC).", "Together these used 34 vCPU-minutes."]}}